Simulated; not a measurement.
{"formula": "AgScSe2", "space_group": "P-3m1", "property": "point defect", "of": {"defect": "Ni on Sc's site"}, "method": {"name": "DD-RSH-CAM supercell at one k-point, with the atoms held where r²SCAN left them after a search in PBEsol, and corrected for its size", "program": "VASP 6.6.1, with our DFT code for the band gap and the permittivities, and pydefect 0.10.1 for the correction", "known_error": "Only four levels of V to Ni in semiconductors were checked, which were 0.5 eV from measured ones on average and up to 1.2."}, "notes": ["Charges from +1 to −3 were calculated, in a supercell of 48 atoms whose images lie 10.2 Å apart. There, at one mean-value k-point, away from Γ, VASP relaxed 27 defect structures with PBEsol, and then, with r²SCAN, the best at each charge that the defect held. A relaxation stops, often at its first step in the second functional, once it is predicted to gain under 4 meV more in the first or 8 meV in the second, and that gain is counted. One that runs out of steps may have up to 50 meV left. The size correction (after Kumagai and Oba) uses a static permittivity of 16 to 27 by axis.", "Where Ni has a partly filled d or f shell, its levels are less sure, since its structures and spins come from semilocal functionals, and a hybrid too can misplace such a shell.", "Only the nearest neighbours are listed, so longer bonds may be left out.", "The remaining notes are on the crystal's structure and ground state.", "r²SCAN puts Cu's and Ag's filled d levels too high, so such a compound's gap is typically 0.6 to 1.1 eV too narrow, and can close."], "caution": "Some of these results are doubtful; see the notes after them.", "values": {"host_band_gap_eV": 1.71, "stable_charges": [0, -1], "further_charges_may_be_stable": true, "transition_levels": [{"charges": "0/-1", "above_valence_band_eV": null, "below_conduction_band_eV": null}]}, "structure": {"cell": {"a": 3.896, "c": 6.627}, "sites": [["Ag", "1a", 0, 0, 0], ["Sc", "1b", 0, 0, 0.5], ["Se", "2d", "1/3", "2/3", 0.2683]], "relaxed_in": "r²SCAN", "starting_structure": "a calculated one from the Materials Project"}, "ground_state": {"method": "r²SCAN", "program": "our DFT code", "energy_above_hull_meV_per_atom": 0, "magnetic_order": "none"}, "notes_on_the_results": {"notes": ["VASP then ran DD-RSH-CAM on five of the defect's structures and on the perfect cell, with the atoms held. Those are the states that were stable in r²SCAN or might become so, with any other spin that lay lowest in PBEsol but that neither of the two could hold, and the hybrid hasn't tested any other charge. The valence-band top is the perfect cell's highest level, moved by r²SCAN's step from its k-point to the true top, and the gap of 1.7 eV is DD-RSH-CAM's by our DFT code. DD-RSH-CAM's share of exact exchange falls from 100% at short range to 10% at long range, which is the inverse of the crystal's electronic permittivity, and is half way between at 0.4 Å.", "As the Fermi level rises through the gap, the defect's charge goes from 0 to −1. (0/−1) isn't settled: at a charge of 0, a further hole may well be held like the one before it, but this method can't show by how much. It isn't known whether the defect can turn positive.", "Counting from the valence-band top, the study from r²SCAN's energies, in HSE06's gap of 1.5 eV, has (+1/−1) unsettled at 0.08 eV; (−1/−3) at 1.43 eV. That puts (−1/−3) 0.09 eV below HSE06's conduction-band bottom. Not all of that study's levels are settled.", "At a charge of −1, with two unpaired electrons and 92% of the atoms' spin on one Ni, it has 6 Se at 2.65 Å and 2 Ag at 3.31 Å, where Sc had 6 Se at 2.72 Å and 2 Ag at 3.31 Å.", "These further numbers aren't settled. By DD-RSH-CAM's own states, at +1, 0, −1, −2 and −3, (0/−1) lies 0.19 eV inside the valence band. The energy of so spread a hole depends on the cell. At its one k-point, the perfect crystal's highest filled level lies 0.38 eV below the valence-band top, and the hole gains up to 0.18 eV by exchange with itself."]}, "run_times": {"this_property": ["Our DFT code, r²SCAN DFPT permittivity and Born charges with their ground state (4 atoms, 196 k-points, 726-point k-mesh for the density and further k-points of its own for the field's response): 62 s on 4 vCPUs (AMD EPYC).", "Our DFT code, RPA@r²SCAN dielectric matrix at one q-point with its ground state (4 atoms, 9 k-points, 782 empty bands, 150 eV screening cutoff): 9 s on 4 vCPUs (AMD EPYC).", "Our DFT code, DD-RSH-CAM single point (4 atoms, 196 k-points): 15 s on 16 vCPUs (AMD EPYC).", "Our DFT code, DD-RSH-CAM's screened stand-in single point with band energies (4 atoms, 196 k-points, bands at 3 k-points): 43 s on 16 vCPUs (AMD EPYC).", "Our DFT code, r²SCAN single point (4 atoms, 144 k-points): 5 s on 4 vCPUs (AMD EPYC).", "Our DFT code, HSE06 single point with band energies (4 atoms, 196 k-points, bands at 3 k-points): 34 s on 16 vCPUs (AMD EPYC).", "Our DFT code, r²SCAN single point with band energies (4 atoms, 243 k-points, bands at 4 k-points): 5 s on 4 vCPUs (AMD EPYC).", "Our DFT code, r²SCAN DFPT Γ-point phonons, permittivity and Born charges with their ground state (4 atoms, 196 k-points, 405-point k-mesh for the density and further k-points of its own for the field's response): 72 s on 4 vCPUs (AMD EPYC).", "pydefect, finite-size charge corrections, 31 runs: 2 to 3 s each on 4 vCPUs (AMD EPYC), summing to 79 s.", "Its runs, timed or not, include those on the perfect crystal, and the semilocal search for the defect's structures."]}}